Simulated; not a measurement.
{"series": "Core levels after adsorption of AsH3 on the close-packed faces of bare metals", "what_changes": "the metal", "about": "These values are gathered from the members' own records, and the series may have further members that aren't given here. A pair of members is compared in the methods that have both. The methods disagree on it if two put it in opposite orders, each by more than any stated margin, and it's otherwise too close to tell if one is within that margin. Signs are counted likewise. A percentage is null where the mean size is within the margin. Agreement between methods doesn't show that they're right.", "quantities": [{"quantity": "As 3d5/2 binding energy from the Fermi level, in eV", "methods_and_checks": ["Plane-wave PAW DFT in VASP 6.6.1, as the difference of total energies with and without a core hole, corrected on a surface for the hole's periodic images. Each functional takes the same structure, which r²SCAN+rVV10 in our DFT code relaxed, mostly from a learned potential's proposal. Each element's binding energies are tied to one measured line, so the functionals' agreement on their size shows little, and it's their changes between members that test them. The runs have a frozen core, and on our test molecules r²SCAN's 2p shifts of Al, Si, P and S were on average 6 to 7% larger than all-electron PySCF's, by up to 0.6 eV, and some metals' were off by as large a share or more. A small shift whose initial- and final-state parts nearly cancel can be off by a larger one. A member with unlike atoms of an element gives the sort that its note names. Unless the quantity names an element, that atom can be of another element from one member to the next, as the one that binds comes first. Outside metals each face has its own zero, its vacuum level, so a change of binding energy between faces includes that of their potentials, and spectra wouldn't show it as it stands. Members can differ in their site and coverage, and their own records have the known errors."], "members": [{"member": "bare Co(0001)", "note": "3d5/2 of As in AsH3, bonded to 3 H, and to Co of the surface; its sort is unchecked against measurements", "r²SCAN": 42.44, "RPBE": 42.44, "PBEsol": 42.35}, {"member": "bare Cu(111)", "note": "3d5/2 of As in AsH3, bonded to 3 H, and to Cu of the surface; its sort is unchecked against measurements", "r²SCAN": 42.73, "RPBE": 42.68, "PBEsol": 42.58}, {"member": "bare Ru(0001)", "note": "3d5/2 of As in AsH3, bonded to 3 H, and to Ru of the surface; its sort is unchecked against measurements", "r²SCAN": 42.47, "RPBE": 42.44, "PBEsol": 42.34}, {"member": "bare Rh(111)", "note": "3d5/2 of As in AsH3, bonded to 3 H, and to Rh of the surface; its sort is unchecked against measurements", "r²SCAN": 42.52, "RPBE": 42.48, "PBEsol": 42.36}, {"member": "bare W(110)", "note": "3d5/2 of As in AsH3, bonded to 3 H, and to W of the surface; its sort is unchecked against measurements", "r²SCAN": 42.43, "RPBE": 42.42, "PBEsol": 42.36}, {"member": "bare Ir(111)", "note": "3d5/2 of As in AsH3, bonded to 3 H, and to Ir of the surface; its sort is unchecked against measurements", "r²SCAN": 42.62, "RPBE": 42.6, "PBEsol": 42.5}, {"member": "bare Pt(111)", "note": "3d5/2 of As in AsH3, bonded to 3 H, and to Pt of the surface; its sort is unchecked against measurements", "r²SCAN": 42.62, "RPBE": 42.58, "PBEsol": 42.48}], "agreement": {"margin": 0.1, "all methods": {"on_each_member's_sign": {"agree": 7, "disagree": 0}, "on_each_pair's_order": {"agree": 10, "disagree": 0, "too_close_to_tell": 11}}, "RPBE against r²SCAN": {"on_each_member's_sign": {"agree": 7, "disagree": 0}, "on_each_pair's_order": {"agree": 10, "disagree": 0, "too_close_to_tell": 11}, "mean_difference": -0.0271, "mean_absolute_difference_as_percent_of_the_mean_size": 0.1, "mean_absolute_difference_in_changes_between_members_as_percent_of_their_mean_size": 16.3}, "PBEsol against r²SCAN": {"on_each_member's_sign": {"agree": 7, "disagree": 0}, "on_each_pair's_order": {"agree": 10, "disagree": 0, "too_close_to_tell": 11}, "mean_difference": -0.123, "mean_absolute_difference_as_percent_of_the_mean_size": 0.3, "mean_absolute_difference_in_changes_between_members_as_percent_of_their_mean_size": 29.1}}}, {"quantity": "shift from free AsH3's As bonded to 3 H, in eV", "methods_and_checks": ["Plane-wave PAW DFT in VASP 6.6.1, as the difference of total energies with and without a core hole, corrected on a surface for the hole's periodic images. Each functional takes the same structure, which r²SCAN+rVV10 in our DFT code relaxed, mostly from a learned potential's proposal. Each element's binding energies are tied to one measured line, so the functionals' agreement on their size shows little, and it's their changes between members that test them. The runs have a frozen core, and on our test molecules r²SCAN's 2p shifts of Al, Si, P and S were on average 6 to 7% larger than all-electron PySCF's, by up to 0.6 eV, and some metals' were off by as large a share or more. A small shift whose initial- and final-state parts nearly cancel can be off by a larger one. A member with unlike atoms of an element gives the sort that its note names. Unless the quantity names an element, that atom can be of another element from one member to the next, as the one that binds comes first. Outside metals each face has its own zero, its vacuum level, so a change of binding energy between faces includes that of their potentials, and spectra wouldn't show it as it stands. Members can differ in their site and coverage, and their own records have the known errors."], "members": [{"member": "bare Co(0001)", "note": "3d5/2 of As in AsH3, bonded to 3 H, and to Co of the surface; counted from free AsH3's As bonded to 3 H; its sort is unchecked against measurements", "r²SCAN": -1.49, "RPBE": -1.7, "PBEsol": -1.44}, {"member": "bare Cu(111)", "note": "3d5/2 of As in AsH3, bonded to 3 H, and to Cu of the surface; counted from free AsH3's As bonded to 3 H; its sort is unchecked against measurements", "r²SCAN": -1.37, "RPBE": -1.63, "PBEsol": -1.4}, {"member": "bare Ru(0001)", "note": "3d5/2 of As in AsH3, bonded to 3 H, and to Ru of the surface; counted from free AsH3's As bonded to 3 H; its sort is unchecked against measurements", "r²SCAN": -1.43, "RPBE": -1.62, "PBEsol": -1.39}, {"member": "bare Rh(111)", "note": "3d5/2 of As in AsH3, bonded to 3 H, and to Rh of the surface; counted from free AsH3's As bonded to 3 H; its sort is unchecked against measurements", "r²SCAN": -1.29, "RPBE": -1.47, "PBEsol": -1.25}, {"member": "bare W(110)", "note": "3d5/2 of As in AsH3, bonded to 3 H, and to W of the surface; counted from free AsH3's As bonded to 3 H; its sort is unchecked against measurements", "r²SCAN": -1.6, "RPBE": -1.81, "PBEsol": -1.62}, {"member": "bare Ir(111)", "note": "3d5/2 of As in AsH3, bonded to 3 H, and to Ir of the surface; counted from free AsH3's As bonded to 3 H; its sort is unchecked against measurements", "r²SCAN": -0.76, "RPBE": -0.97, "PBEsol": -0.76}, {"member": "bare Pt(111)", "note": "3d5/2 of As in AsH3, bonded to 3 H, and to Pt of the surface; counted from free AsH3's As bonded to 3 H; its sort is unchecked against measurements", "r²SCAN": -0.54, "RPBE": -0.8, "PBEsol": -0.59}], "agreement": {"margin": 0.1, "all methods": {"on_each_member's_sign": {"agree": 7, "disagree": 0}, "on_each_pair's_order": {"agree": 17, "disagree": 0, "too_close_to_tell": 4}}, "RPBE against r²SCAN": {"on_each_member's_sign": {"agree": 7, "disagree": 0}, "on_each_pair's_order": {"agree": 17, "disagree": 0, "too_close_to_tell": 4}, "mean_difference": -0.217, "mean_absolute_difference_as_percent_of_the_mean_size": 17.9, "mean_absolute_difference_in_changes_between_members_as_percent_of_their_mean_size": 7.9}, "PBEsol against r²SCAN": {"on_each_member's_sign": {"agree": 7, "disagree": 0}, "on_each_pair's_order": {"agree": 17, "disagree": 0, "too_close_to_tell": 4}, "mean_difference": 0.00429, "mean_absolute_difference_as_percent_of_the_mean_size": 2.7, "mean_absolute_difference_in_changes_between_members_as_percent_of_their_mean_size": 10.5}}}, {"quantity": "shift from the substrate's own line, of a surface atom that the species has changed, in eV", "methods_and_checks": ["Plane-wave PAW DFT in VASP 6.6.1, as the difference of total energies with and without a core hole, corrected on a surface for the hole's periodic images. Each functional takes the same structure, which r²SCAN+rVV10 in our DFT code relaxed, mostly from a learned potential's proposal. Each element's binding energies are tied to one measured line, so the functionals' agreement on their size shows little, and it's their changes between members that test them. The runs have a frozen core, and on our test molecules r²SCAN's 2p shifts of Al, Si, P and S were on average 6 to 7% larger than all-electron PySCF's, by up to 0.6 eV, and some metals' were off by as large a share or more. A small shift whose initial- and final-state parts nearly cancel can be off by a larger one. A member with unlike atoms of an element gives the sort that its note names. Unless the quantity names an element, that atom can be of another element from one member to the next, as the one that binds comes first. Outside metals each face has its own zero, its vacuum level, so a change of binding energy between faces includes that of their potentials, and spectra wouldn't show it as it stands. Members can differ in their site and coverage, and their own records have the known errors."], "members": [{"member": "bare Co(0001)", "note": "2p3/2 of surface Co bonded to 9 Co, and to As of the species; its own record has a doubt; its sort is unchecked against measurements", "r²SCAN": -0.03, "RPBE": -0.04, "PBEsol": -0.06}, {"member": "bare Cu(111)", "note": "2p3/2 of surface Cu bonded to 9 Cu, and to As of the species; its sort is unchecked against measurements", "r²SCAN": 0.18, "RPBE": 0.18, "PBEsol": 0.17}, {"member": "bare Ru(0001)", "note": "3d5/2 of surface Ru bonded to 9 Ru, and to As of the species; its sort is unchecked against measurements", "r²SCAN": -0.27, "RPBE": -0.26, "PBEsol": -0.26}, {"member": "bare Rh(111)", "note": "3d5/2 of surface Rh bonded to 9 Rh, and to As of the species; its sort is unchecked against measurements", "r²SCAN": -0.02, "RPBE": -0.06, "PBEsol": -0.08}, {"member": "bare W(110)", "note": "4f7/2 of surface W bonded to 10 W, and to As of the species; its sort is unchecked against measurements", "r²SCAN": -0.34, "RPBE": -0.32, "PBEsol": -0.31}, {"member": "bare Ir(111)", "note": "4f7/2 of surface Ir bonded to 9 Ir, and to As of the species; its sort is unchecked against measurements", "r²SCAN": -0.12, "RPBE": -0.13, "PBEsol": -0.15}, {"member": "bare Pt(111)", "note": "4f7/2 of surface Pt bonded to 9 Pt, and to As of the species; its sort is unchecked against measurements", "r²SCAN": 0.61, "RPBE": 0.52, "PBEsol": 0.49}], "agreement": {"margin": 0.1, "all methods": {"on_each_member's_sign": {"agree": 5, "disagree": 0, "too_close_to_tell": 2}, "on_each_pair's_order": {"agree": 17, "disagree": 0, "too_close_to_tell": 4}}, "RPBE against r²SCAN": {"on_each_member's_sign": {"agree": 5, "disagree": 0, "too_close_to_tell": 2}, "on_each_pair's_order": {"agree": 17, "disagree": 0, "too_close_to_tell": 4}, "mean_difference": -0.0171, "mean_absolute_difference_as_percent_of_the_mean_size": 11.5, "mean_absolute_difference_in_changes_between_members_as_percent_of_their_mean_size": 11.4}, "PBEsol against r²SCAN": {"on_each_member's_sign": {"agree": 5, "disagree": 0, "too_close_to_tell": 2}, "on_each_pair's_order": {"agree": 17, "disagree": 0, "too_close_to_tell": 4}, "mean_difference": -0.03, "mean_absolute_difference_as_percent_of_the_mean_size": 18.5, "mean_absolute_difference_in_changes_between_members_as_percent_of_their_mean_size": 15.8}}}]}